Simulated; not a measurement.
{"material": "perovskite SrTiO₃ with 1 Ga for Ti and 1 Ta for Ti in 8 formula units, in the lowest arrangement found, stress-free", "wanted": "its permittivity, soft modes and gap, as a capacitor's dielectric", "series": ["perovskite SrTiO₃ with 1 M for Ti and 1 Ta for Ti in 8 formula units, in the lowest arrangement found, stress-free: M changes", "perovskite SrTiO₃ with 1 Ga for Ti and 1 M for Ti in 8 formula units, in the lowest arrangement found, stress-free: M changes", "perovskite SrTiO₃ with 1 Ga for Ti in 8 formula units, made neutral, in the lowest arrangement found, stress-free: what makes it neutral changes", "perovskite SrTiO₃ with n times 1 Ga for Ti and 1 Ta for Ti, in the lowest arrangement found, stress-free: the share changes", "perovskite ATiO₃ with 1 Ga for Ti and 1 Ta for Ti in 8 formula units, in the lowest arrangement found, stress-free: A changes", "perovskite SrMO₃ with 1 Ga for M and 1 Ta for M in 8 formula units, in the lowest arrangement found, stress-free: M changes"], "method": "Plane-wave PAW DFT in VASP 6.6.1 (a patched build, r10), at 0 K and without spin, in a neutral periodic cell, Sr₈Ti₆GaTaO₂₄. It has a cutoff of 600 eV, mostly the GW potentials, a correction for Pulay stress, and 8 k-points, moved a quarter of a step off Γ. The learned potential PET-MAD relaxed all 3 distinct arrangements of the added and missing atoms. It then searched for distortions from 40 shaken starts, and PBEsol relaxed its lowest 3 minima and went on from the lowest. Each functional relaxed the atoms and the lattice itself, and went on downhill wherever a vibration at Γ was unstable, alone or with a strain, whose stiffness was taken from the learned potential. So only distortions with this cell's period were tried. Force constants are by central differences: along all 117 directions in PBEsol, and along the soft and polar ones (23 in r²SCAN+rVV10 and 22 in the LDA) in the others, with PBEsol's between the rest. Optical permittivities and Born charges are by perturbation theory, which VASP doesn't have for meta-GGAs. So each permittivity that is labelled r²SCAN+rVV10 has that functional's structure and forces, but PBEsol's optical part and Born charges on that structure. For fields of 1 MV/cm, the atoms are relaxed at fixed strain under the field's forces on their zero-field Born charges, with the symmetry that the field leaves. Gaps are on a finer mesh through Γ. A hybrid's is for the r²SCAN+rVV10 structure, as PBEsol's gap there plus the hybrid's change from it on a coarse mesh. The dielectric-dependent hybrid is PBE0 with its share of exact exchange set to 1 over PBEsol's mean optical permittivity there. In r²SCAN+rVV10 the force on an atom of Ga has a numerical ripple as it crosses the real-space grid. That was measured by sliding the whole crystal rigidly, at one k-point, and taken off the force constants, though some of it remains in the structure and in the values in a field. ", "definitions": "Permittivities are relative and at fixed strain, for one domain with classical ions at 0 K, and have no part from moving walls, hopping defects or carriers. a, b and c are the conventional axes of the ideal perovskite structure, as this cell deforms them. Where it shears them, values along a, b and c are along the three perpendicular directions that lie nearest to them. A mean is a third of the trace. A numerical range is for every force constant being 0.1 eV/Å² stiffer or softer, and a permittivity is given as over a value where a direction that carries a dipole is too flat to resolve. The permittivity between two fields is the change in electric displacement over the change in field, each applied to the relaxed cell. An axis's soft mode is the lowest transverse vibration that gives at least a tenth of the ions' permittivity along it, or else the one that gives most. Where several give about a tenth, a slight change in the forces can change which that is. A negative frequency is an imaginary one. A polar distortion is one that allows a polarisation which the ions on their ideal sites wouldn't, and may be only a dopant's off-centring. Shifts are from the nearest ideal sites, less the anions' mean shift. Their polarisation has no part from the electrons, and includes that of the atoms that move around a dopant or vacancy, which isn't ferroelectricity. Space groups hold within 0.012 Å, and coordinations are Hoppe's effective ones. A cell's framework is the bonds of the cations on Ti's sites, up to 1.3 times each one's mean length. The cell counts as its phase while it keeps most of the ideal framework's bonds, gains few others, and keeps roughly its shape, so it may be tilted, distorted, or rebuilt around a dopant.", "known_errors": ["Against measurements, where the first method is judged by marks that were set beforehand. In these checks alone, a cell with any polar distortion counts as having a 1/ε of 0, since none of the measured crystals is ferroelectric.", "1/ε of titanates and KTaO₃ at room temperature, in r²SCAN+rVV10, PBEsol and the LDA: 5 values are off by a mean 46%, 61% and 32%, or with signs −43%, −61% and −12% (mark 20%). That misses. Scored again afterwards, with each polar cell's own permittivity: 5 values are off by a mean 36%, 42% and 32%, or with signs −33%, −41% and −12%.", "1/ε of rutile, titanates and BaZrO₃ under 50 K, in r²SCAN+rVV10, PBEsol and the LDA: 6 values are off by a mean 32%, 49% and 31%, or with signs −27%, −49% and −2.7% (mark 20%). That misses.", "1/ε between undoped oxides or their axes, in r²SCAN+rVV10, PBEsol and the LDA: 20 changes are off by 23%, 24% and 26% of their mean size (mark 50%); the sign is right in 20, 20 and 20 of 20 (mark 80%). That passes. Scored again afterwards, with each polar cell's own permittivity: 20 changes are off by 24%, 26% and 26% of their mean size; the sign is right in 20, 19 and 20 of 20.", "1/ε with doping or alloying, in rutile, perovskites and MgO, where Al in rutile has only a sign, in r²SCAN+rVV10, PBEsol and the LDA: 7 changes are off by 132%, 122% and 136% of their mean size (mark 50%); the sign is right in 8, 5 and 7 of 10 (mark 80%). That misses. Scored again afterwards, with each polar cell's own permittivity: 7 changes are off by 62%, 72% and 63% of their mean size; the sign is right in 8, 6 and 7 of 10.", "Whether a crystal, alloy or strained film is ferroelectric when cold, in r²SCAN+rVV10, PBEsol and the LDA: it's right in 17, 15 and 17 of 19 (mark 80%). That passes.", "SrTiO₃'s permittivity between ±1 MV/cm at room temperature, from a fit that is probably extrapolated, and which of two directions in rutile a field lowers more, in r²SCAN+rVV10, PBEsol and the LDA: 1 value is off by 39%, 54% and 17%, or with signs 39%, 54% and 17% (mark 30%); the sign is right in 1, 1 and 1 of 1 (mark 100%). That misses.", "Undoped oxides' soft modes at room temperature, in r²SCAN+rVV10, PBEsol and the LDA: 11 values are off by a mean 17%, 27% and 15%, or with signs −14%, −27% and −9% (mark 15%). That misses.", "Undoped oxides' lattice constants at room temperature, in r²SCAN+rVV10, PBEsol and the LDA: 12 values are off by a mean 0.2%, 0.3% and 1.2%, or with signs −0.2%, −0.3% and −1.2% (mark 0.5%). That passes.", "Undoped oxides' optical permittivity, which for the first method is PBEsol's on its structure, in r²SCAN+rVV10, PBEsol and the LDA: 7 values are off by a mean 15%, 16% and 15%, or with signs 15%, 16% and 15% (mark 10%). That misses.", "Undoped oxides' gaps, mostly optical ones, in HSE06, the dielectric-dependent hybrid, r²SCAN+rVV10, PBEsol and the LDA: 18 values are off by a mean 8%, 6%, 29%, 42% and 40%, or with signs −2.6%, 3.0%, −29%, −42% and −40% (mark 10%); 11 changes are off by 38%, 20%, 38%, 48% and 43% of their mean size (mark 50%); the sign is right in 10, 11, 10, 9 and 10 of 11 (mark 80%). That passes.", "Undoped SrTiO₃ is slightly ferroelectric here in r²SCAN+rVV10 and PBEsol, but not in the LDA, so a change that undoes this can raise its permittivity. The real crystal isn't polar even when cold, because of its ions' quantum motion, which is left out here.", "A ferroelectric cell's permittivity is that of one frozen domain. So a dopant or strain that makes it more polar can lower it here, and yet raise it at room temperature, by bringing the Curie point nearer. No such permittivity has a check against measurements.", "A finer k-mesh moved a soft mode's force constant by up to 0.1 eV/Å² in rutile, anatase and SrTiO₃, which is about 3% of a permittivity of 100, and 30% of one of 1,000. Equivalent axes can differ by as much. Four cases were repeated whole on finer meshes, which moved their gaps by under 1%.", "In the first 63 repeats in Quantum ESPRESSO, with other potentials, PBEsol's 1/ε differed by a median 3%. Soft crystals differed more: KTaO₃'s permittivity was about 330 here and 2,500 there, and BaO's 109 and 75.", "A doped cell is one arrangement, and not an average over them. So the arrangement, and the cell's shape, can decide the sign of a change, and of a trend with the share.", "The learned potential slightly favours polar forms. Of the first 135 cells that were searched again from another seed, two ended lower, by 1 and 4 meV per formula unit. "], "doubts": ["Some of these results are doubtful; see the notes after them."], "static_permittivity_along_a_b_c": {"r²SCAN+rVV10": [256, 256, 256], "PBEsol": [155, 155, 155], "LDA": [550, 550, 550]}, "mean_static_permittivity": {"r²SCAN+rVV10": 256, "PBEsol": 155, "LDA": 550}, "principal_static_permittivities": {"r²SCAN+rVV10": [233, 267, 267], "PBEsol": [140, 163, 163], "LDA": [310, 310, 1040]}, "optical_permittivity_along_a_b_c": {"PBEsol on the r²SCAN+rVV10 structure": [5.79, 5.79, 5.79], "PBEsol": [5.74, 5.74, 5.74], "LDA": [5.84, 5.84, 5.84]}, "along c (the most polarisable axis in PBEsol)": {"static_permittivity's_numerical_range": {"r²SCAN+rVV10": [224, 313], "PBEsol": [142, 179], "LDA": [399, 1100]}, "permittivity_between_fields_of_±1_MV_per_cm": {"r²SCAN+rVV10": 166, "PBEsol": 182, "LDA": 150}, "polarisation_gained_in_each_field_uC_per_cm2": {"r²SCAN+rVV10": [19.98, 9.2], "PBEsol": [24.19, 7.93], "LDA": [13.19, 13.19]}, "energy_stored_in_each_field_J_per_cm3": {"r²SCAN+rVV10": [3.71, 3.77], "PBEsol": [3.52, 3.44], "LDA": [4.48, 4.48]}}, "soft_mode_along_a_b_c_per_cm": {"r²SCAN+rVV10": [52, 52, 52], "PBEsol": [55, 55, 55], "LDA": [36, 36, 36]}, "its_share_of_the_ions'_permittivity": {"r²SCAN+rVV10": [0.14, 0.14, 0.14], "PBEsol": [0.11, 0.11, 0.11], "LDA": [0.61, 0.61, 0.61]}, "the_cell's_lowest_and_highest_optical_vibration_per_cm": {"PBEsol": [55, 858]}, "gap_eV": {"r²SCAN+rVV10": 2.38, "PBEsol": 2.07, "LDA": 1.97, "HSE06": 3.49, "dielectric-dependent hybrid": 3.54}, "dielectric-dependent_hybrid's_share_of_exact_exchange": 0.173, "space_group": {"r²SCAN+rVV10": "R3, with a polar distortion", "PBEsol": "R3, with a polar distortion", "LDA": "R-3"}, "a_b_c_A": {"r²SCAN+rVV10": [3.908, 3.908, 3.908], "PBEsol": [3.904, 3.904, 3.904], "LDA": [3.866, 3.866, 3.866]}, "angles_deg": {"r²SCAN+rVV10": [89.9, 90.1, 89.9], "PBEsol": [89.9, 90.1, 89.9], "LDA": [89.9, 90.1, 89.9]}, "volume_per_formula_unit_A3": {"r²SCAN+rVV10": 59.66, "PBEsol": 59.49, "LDA": 57.77}, "mean_polar_shift_of_Ti_along_a_b_c_A": {"r²SCAN+rVV10": [-0.028, 0.028, -0.028], "PBEsol": [-0.041, 0.041, -0.041], "LDA": [0.0, 0.0, 0.0]}, "polarisation_of_the_ions'_shifts_by_formal_charges_uC_per_cm2": {"r²SCAN+rVV10": 5.9, "PBEsol": 9.0, "LDA": 0.0}, "mean_angle_at_the_anions_that_join_octahedra_deg": {"r²SCAN+rVV10": 170.6, "PBEsol": 169.0, "LDA": 168.7}, "what_explains_them_in_r²SCAN+rVV10": {"by_element": {"Sr": {"mean_bond_A": 2.726, "shortest_bond_A": 2.614, "coordination": 11.1, "largest_shift_A": 0.13, "mean_PBEsol_born_charge_along_a_b_c_e": [2.56, 2.56, 2.56]}, "Ti": {"mean_bond_A": 1.953, "shortest_bond_A": 1.91, "coordination": 5.9, "largest_shift_A": 0.05, "mean_PBEsol_born_charge_along_a_b_c_e": [6.84, 6.84, 6.84]}, "Ga": {"mean_bond_A": 1.981, "shortest_bond_A": 1.977, "coordination": 6.0, "largest_shift_A": 0.02, "mean_PBEsol_born_charge_along_a_b_c_e": [4.22, 4.22, 4.22]}, "Ta": {"mean_bond_A": 1.971, "shortest_bond_A": 1.964, "coordination": 6.0, "largest_shift_A": 0.01, "mean_PBEsol_born_charge_along_a_b_c_e": [7.95, 7.95, 7.95]}, "O": {"largest_shift_A": 0.25, "mean_PBEsol_born_charge_along_a_b_c_e": [-3.07, -3.07, -3.07]}}, "framework's_bonds": {"ideal": 48, "lost": 0, "new": 0}, "valence_edge": {"over_the_mean_potential_at_the_oxygen_cores_eV": 122.26, "elements'_shares": {"O": 0.98}}, "conduction_edge": {"over_the_mean_potential_at_the_oxygen_cores_eV": 124.63, "elements'_shares": {"Ti": 0.82, "Ta": 0.13}}}, "changes": {"from": "perovskite SrTiO₃, stress-free", "1000 over the mean static permittivity": {"r²SCAN+rVV10": 2.4, "PBEsol": 3.3, "LDA": 0.3, "methods_agree_on_the_sign": "too close to tell"}, "the permittivity between fields of ±1 MV/cm along the most polarisable axis": {"r²SCAN+rVV10": -73.0, "PBEsol": -85.0, "LDA": -45.0, "methods_agree_on_the_sign": "yes"}, "the gap, in eV": {"r²SCAN+rVV10": 0.0, "PBEsol": -0.05, "LDA": -0.01, "HSE06": 0.0, "dielectric-dependent hybrid": 0.12, "methods_agree_on_the_sign": "no"}}, "a_further_search": "A search three times as long as the first, from another seed, ended no more than 0.5 meV per formula unit lower in PBEsol.", "r²SCAN+rVV10_structure": {"cell_A": [[7.815, 0.005, -0.005], [0.005, 7.815, 0.005], [-0.005, 0.005, 7.815]], "fractional_positions": {"Sr": "0.0084 0.0091 0.9906; 0.0062 0.0112 0.5074; 0.0074 0.4938 0.9888; 0.0053 0.4947 0.5053; 0.4927 0.0073 0.9927; 0.4909 0.0094 0.5084; 0.4906 0.4916 0.9909; 0.4888 0.4926 0.5062", "Ti": "0.2457 0.2532 0.2498; 0.2495 0.7534 0.2466; 0.2468 0.7502 0.7457; 0.7466 0.2505 0.2466; 0.7498 0.2543 0.7468; 0.7466 0.7534 0.7495", "Ga": "0.2499 0.2501 0.7499", "Ta": "0.7500 0.7500 0.2500", "O": "0.2546 0.2534 0.0038; 0.9999 0.2276 0.2466; 0.2717 0.9969 0.2458; 0.2467 0.2450 0.4970; 0.9970 0.2533 0.7550; 0.2466 0.9962 0.7546; 0.2301 0.7455 0.0032; 0.0011 0.7704 0.2749; 0.2305 0.5002 0.2556; 0.2724 0.7534 0.4999; 0.9998 0.7444 0.7305; 0.2550 0.5030 0.7467; 0.7458 0.2283 0.0031; 0.5032 0.2699 0.2545; 0.7283 0.9992 0.2733; 0.7556 0.2695 0.4998; 0.5038 0.2454 0.7466; 0.7545 0.9968 0.7301; 0.7733 0.7717 0.0008; 0.5008 0.7267 0.2283; 0.7749 0.4989 0.2296; 0.7296 0.7251 0.5011; 0.5031 0.7542 0.7717; 0.7466 0.5001 0.7724"}}, "notes_on_the_results": {"doubts": ["In the LDA a vibration that carries a dipole is so soft that the static permittivity along c (the most polarisable axis in PBEsol) is uncertain by more than 20%.", "The functionals differ more than twofold on the static permittivity along c (the most polarisable axis in PBEsol).", "The cell has a polar distortion in r²SCAN+rVV10 and PBEsol but not in the LDA, so their static permittivities lie on opposite sides of a polar instability.", "In r²SCAN+rVV10 and PBEsol a field of 1 MV/cm seems to switch the cell to another polarisation or form, which may even lie slightly lower, so the permittivity between the fields includes that jump, and may not be reversible.", "In r²SCAN+rVV10 and PBEsol the cell is polar, so its permittivity may be a frozen ferroelectric's, and far from that at room temperature."]}, "run_times": ["a search with the learned potential PET-MAD, 2 runs (40 atoms): 283 to 340 s each on 16 vCPUs (AMD EPYC).", "PBEsol relaxation in VASP, 7 runs (40 atoms): 312 to 802 s each on 32 vCPUs (AMD EPYC, Intel Xeon).", "PBEsol forces on displaced atoms in VASP, 5 runs (40 atoms): 1,092 to 2,650 s each on 32 vCPUs (AMD EPYC, Intel Xeon).", "r²SCAN+rVV10 relaxation in VASP (40 atoms): 1,350 s on 32 vCPUs (Intel Xeon).", "PBEsol permittivity and Born charges by perturbation theory in VASP, 2 runs (40 atoms): 1,747 to 1,917 s each on 32 vCPUs (AMD EPYC).", "r²SCAN+rVV10 forces on displaced atoms in VASP, 5 runs (40 atoms): 806 to 1,266 s each on 32 vCPUs (AMD EPYC, Intel Xeon).", "r²SCAN+rVV10 forces on a crystal that slides across the grid in VASP (40 atoms): 1,069 s on 16 vCPUs (AMD EPYC).", "r²SCAN+rVV10 relaxation under constant forces in VASP, 6 runs (40 atoms): 1,248 to 1,929 s each on 32 vCPUs (AMD EPYC, Intel Xeon).", "r²SCAN+rVV10 levels on a fine mesh in VASP (40 atoms): 845 s on 32 vCPUs (AMD EPYC).", "PBEsol relaxation under constant forces in VASP, 3 runs (40 atoms): 624 to 1,315 s each on 32 vCPUs (AMD EPYC, Intel Xeon).", "PBEsol levels on a fine mesh in VASP, 2 runs (40 atoms): 460 to 556 s each on 32 vCPUs (AMD EPYC, Intel Xeon).", "LDA relaxation in VASP (40 atoms): 463 s on 32 vCPUs (Intel Xeon).", "LDA forces on displaced atoms in VASP, 2 runs (40 atoms): 445 to 1,163 s each on 32 vCPUs (AMD EPYC, Intel Xeon).", "LDA permittivity and Born charges by perturbation theory in VASP (40 atoms): 2,777 s on 32 vCPUs (AMD EPYC).", "LDA relaxation under constant forces in VASP (40 atoms): 506 s on 32 vCPUs (Intel Xeon).", "LDA levels on a fine mesh in VASP (40 atoms): 671 s on 32 vCPUs (AMD EPYC).", "HSE06 single point in VASP (40 atoms): 1,962 s on 32 vCPUs (Intel Xeon).", "dielectric-dependent hybrid single point in VASP (40 atoms): 1,894 s on 32 vCPUs (AMD EPYC)."]}